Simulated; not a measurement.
{"material": "amorphous Al₀.₆Mg₀.₄O₀.₉₅N₀.₂₄ on GaN", "family": "amorphous insulators on GaN and silicon carbide", "design": {"channel": "GaN", "host": "Al", "guest": "Mg", "share": 0.4, "nitrogen": 0.2}, "what": "one periodic stack of amorphous Al₀.₆Mg₀.₄O₀.₉₅N₀.₂₄ and GaN(0001), with two interfaces", "formula": "Al39Ga120Mg26H18N137O68", "method": "Quenched from the melt with the learned potential PET-MAD, and partly relaxed in r²SCAN with the channel's inner planes held. The barriers use this stack's line-up, HSE06 edges for the channel, and dielectric-dependent PBE0 edges for the vibrating glass. The channel is two mirrored halves, whose backs are capped with hydrogen and face each other across a gap.", "check_against_measurements": {"summary": "Barriers for holes were compared with 18 photoemission values from three groups, mostly of simple oxides on GaN. A change of insulator within one group's values was 0.63 eV off, against 1.03 eV for predicting no change, but among the metal oxides alone it was hardly better than predicting no change. Barriers for electrons failed the same check (1.6 eV off, no better than no change), and oxynitrides, the interface's own dipole and the other properties are unchecked.", "properties": {"barrier for holes": {"bar": "missed, with an error in a change of 0.63 eV, where 0.5 was allowed and predicting no change gives 1.03", "least_change_taken_as_resolved": "0.65 eV"}}, "failed": {"barrier for electrons": "an error in a change of 1.63 eV, against a bar of 0.50 and 1.60 for predicting no change"}}, "known_limit": "Against 12 measured cases on GaN and SiC, ten of this method's conduction edges were within about 0.8 eV, as often high as low. MgO's was about 3 eV too low, and that of an oxide of Al and Ti 1.5 eV too high. So a change in the barrier for electrons between insulators was no better than predicting none.", "caveats": ["By our own rule, a cell is partly crystallised if its cations' strongest Bragg peak is over half a perfect crystal's. Glassy ones have 0.15 to 0.4 of it, and some lie between.", "The hybrid's gaps of these glasses can miss those of real films by about 2 eV either way. Silica's is 9.9 eV against a measured 8.9 (Afanas'ev and Stesmans, 2000), and MgO's barriers on GaN are 2.3 eV for holes and 0.1 for electrons, against a measured 1.2 and 2.8 (Supardan and colleagues, 2019)."], "against_photoemission": "This very pair wasn't compared. In the check's Al₂O₃ on GaN, the insulator's conduction edge over the channel's valence edge is 0.13 eV above the median of 3 series of measurements (whose values span 0.8 eV), and the barrier for holes is within 0.1 eV of the median of 2 series of measurements (whose values span 0.8 eV). In the check's Al₀.₆₄Ti₀.₃₆O₁.₆₈ on GaN, the insulator's conduction edge over the channel's valence edge is 1.55 eV above one group's measured value, and the barrier for holes is 0.66 eV above one group's measured value. Nitrogen moves the valence edge, and this design may miss by another amount.", "quench_ps": 13.8, "partly_crystallised": false, "strongest_bragg_peak_of_the_cations": 0.17, "barriers_ev": {"electrons": 1.318, "holes": 0.813}, "r2scan_gap_at_one_k_point_ev": 1.487, "largest_force_left_ev_angstrom": 0.085, "structure_from_learned_potential": {"lattice_angstrom": [[9.567, 5.524, 0.0], [-9.567, 5.524, 0.0], [0.0, 0.0, 47.863]], "sites_fractional": [["Ga", 0.0066, 0.5001, 0.5896], ["Ga", 0.1631, 0.8334, 0.5851], ["Ga", 0.9935, 0.9955, 0.5855], ["Ga", 0.1619, 0.3298, 0.5844], ["Ga", 0.3287, 0.6693, 0.5852], ["Ga", 0.326, 0.1645, 0.5834], ["Ga", 0.4971, 0.504, 0.5849], ["Ga", 0.6607, 0.8293, 0.5855], ["Ga", 0.4963, 0.005, 0.5857], ["Ga", 0.6777, 0.3391, 0.5889], ["Ga", 0.834, 0.6642, 0.5841], ["Ga", 0.8303, 0.1639, 0.5848], ["N", 0.165, 0.6693, 0.5722], ["N", 0.3298, 0.9985, 0.5721], ["N", 0.1597, 0.1623, 0.571], ["N", 0.328, 0.501, 0.5724], ["N", 0.4981, 0.8373, 0.5732], ["N", 0.5018, 0.3343, 0.5752], ["N", 0.6675, 0.6673, 0.5721], ["N", 0.8278, 0.9961, 0.5726], ["N", 0.665, 0.168, 0.5729], ["N", 0.8399, 0.5007, 0.5728], ["N", 0.9984, 0.8335, 0.572], ["N", 0.9953, 0.3303, 0.5728], ["Ga", 0.1656, 0.6662, 0.5319], ["Ga", 0.3328, 0.999, 0.5313], ["Ga", 0.1653, 0.166, 0.531], ["Ga", 0.3324, 0.5003, 0.5316], ["Ga", 0.4998, 0.8341, 0.5319], ["Ga", 0.5016, 0.3338, 0.5327], ["Ga", 0.6673, 0.6672, 0.5314], ["Ga", 0.8329, 0.9996, 0.5317], ["Ga", 0.6666, 0.1674, 0.532], ["Ga", 0.8348, 0.4994, 0.5323], ["Ga", 0.0002, 0.8336, 0.5314], ["Ga", 0.9992, 0.3338, 0.532], ["N", 0.0, 0.5, 0.5186], ["N", 0.1667, 0.8333, 0.5186], ["N", 0.0, 0.0, 0.5186], ["N", 0.1667, 0.3333, 0.5186], ["N", 0.3333, 0.6667, 0.5186], ["N", 0.3333, 0.1667, 0.5186], ["N", 0.5, 0.5, 0.5186], ["N", 0.6667, 0.8333, 0.5186], ["N", 0.5, 0.0, 0.5186], ["N", 0.6667, 0.3333, 0.5186], ["N", 0.8333, 0.6667, 0.5186], ["N", 0.8333, 0.1667, 0.5186], ["Ga", 0.0, 0.5, 0.4777], ["Ga", 0.1667, 0.8333, 0.4777], ["Ga", 0.0, 0.0, 0.4777], ["Ga", 0.1667, 0.3333, 0.4777], ["Ga", 0.3333, 0.6667, 0.4777], ["Ga", 0.3333, 0.1667, 0.4777], ["Ga", 0.5, 0.5, 0.4777], ["Ga", 0.6667, 0.8333, 0.4777], ["Ga", 0.5, 0.0, 0.4777], ["Ga", 0.6667, 0.3333, 0.4777], ["Ga", 0.8333, 0.6667, 0.4777], ["Ga", 0.8333, 0.1667, 0.4777], ["N", 0.1667, 0.6667, 0.4643], ["N", 0.3333, 1.0, 0.4643], ["N", 0.1667, 0.1667, 0.4643], ["N", 0.3333, 0.5, 0.4643], ["N", 0.5, 0.8333, 0.4643], ["N", 0.5, 0.3333, 0.4643], ["N", 0.6667, 0.6667, 0.4643], ["N", 0.8333, 1.0, 0.4643], ["N", 0.6667, 0.1667, 0.4643], ["N", 0.8333, 0.5, 0.4643], ["N", 0.0, 0.8333, 0.4643], ["N", 1.0, 0.3333, 0.4643], ["Ga", 0.1667, 0.6667, 0.4234], ["Ga", 0.3333, 1.0, 0.4234], ["Ga", 0.1667, 0.1667, 0.4234], ["Ga", 0.3333, 0.5, 0.4234], ["Ga", 0.5, 0.8333, 0.4234], ["Ga", 0.5, 0.3333, 0.4234], ["Ga", 0.6667, 0.6667, 0.4234], ["Ga", 0.8333, 1.0, 0.4234], ["Ga", 0.6667, 0.1667, 0.4234], ["Ga", 0.8333, 0.5, 0.4234], ["Ga", 0.0, 0.8333, 0.4234], ["Ga", 1.0, 0.3333, 0.4234], ["N", 0.0, 0.5, 0.41], ["N", 0.1667, 0.8333, 0.41], ["N", 0.0, 0.0, 0.41], ["N", 0.1667, 0.3333, 0.41], ["N", 0.3333, 0.6667, 0.41], ["N", 0.3333, 0.1667, 0.41], ["N", 0.5, 0.5, 0.41], ["N", 0.6667, 0.8333, 0.41], ["N", 0.5, 0.0, 0.41], ["N", 0.6667, 0.3333, 0.41], ["N", 0.8333, 0.6667, 0.41], ["N", 0.8333, 0.1667, 0.41], ["Ga", 0.0, 0.5, 0.3692], ["Ga", 0.1667, 0.8333, 0.3692], ["Ga", 0.0, 0.0, 0.3692], ["Ga", 0.1667, 0.3333, 0.3692], ["Ga", 0.3333, 0.6667, 0.3692], ["Ga", 0.3333, 0.1667, 0.3692], ["Ga", 0.5, 0.5, 0.3692], ["Ga", 0.6667, 0.8333, 0.3692], ["Ga", 0.5, 0.0, 0.3692], ["Ga", 0.6667, 0.3333, 0.3692], ["Ga", 0.8333, 0.6667, 0.3692], ["Ga", 0.8333, 0.1667, 0.3692], ["N", 0.1667, 0.6667, 0.3558], ["N", 0.3333, 1.0, 0.3558], ["N", 0.1667, 0.1667, 0.3558], ["N", 0.3333, 0.5, 0.3558], ["N", 0.5, 0.8333, 0.3558], ["N", 0.5, 0.3333, 0.3558], ["N", 0.6667, 0.6667, 0.3558], ["N", 0.8333, 1.0, 0.3558], ["N", 0.6667, 0.1667, 0.3558], ["N", 0.8333, 0.5, 0.3558], ["N", 0.0, 0.8333, 0.3558], ["N", 1.0, 0.3333, 0.3558], ["H", 0.3333, 1.0, 0.3345], ["H", 0.1667, 0.1667, 0.3345], ["H", 0.3333, 0.5, 0.3345], ["H", 0.5, 0.8333, 0.3345], ["H", 0.6667, 0.6667, 0.3345], ["H", 0.6667, 0.1667, 0.3345], ["H", 0.8333, 0.5, 0.3345], ["H", 0.0, 0.8333, 0.3345], ["H", 1.0, 0.3333, 0.3345], ["Ga", 0.0035, 0.5059, 0.998], ["Ga", 0.1691, 0.8353, 0.0006], ["Ga", 0.0035, 0.002, 0.0008], ["Ga", 0.1659, 0.3339, 0.9974], ["Ga", 0.3366, 0.6642, 0.999], ["Ga", 0.3324, 0.1661, 0.0016], ["Ga", 0.5027, 0.5025, 0.0019], ["Ga", 0.6693, 0.8343, 0.001], ["Ga", 0.5009, 0.9978, 0.0001], ["Ga", 0.6679, 0.3321, 0.0007], ["Ga", 0.8375, 0.6679, 0.0011], ["Ga", 0.8335, 0.1687, 0.0002], ["N", 0.1709, 0.669, 0.0127], ["N", 0.3356, 0.9998, 0.0135], ["N", 0.1671, 0.1699, 0.0137], ["N", 0.3333, 0.4971, 0.0135], ["N", 0.5024, 0.8328, 0.0136], ["N", 0.5011, 0.3335, 0.0135], ["N", 0.671, 0.6688, 0.0139], ["N", 0.836, 0.0021, 0.0131], ["N", 0.6663, 0.1654, 0.0141], ["N", 0.8347, 0.4998, 0.013], ["N", 0.0018, 0.8345, 0.0141], ["N", 0.0001, 0.337, 0.0121], ["Ga", 0.1674, 0.6667, 0.0537], ["Ga", 0.3337, 0.9996, 0.0544], ["Ga", 0.1667, 0.1681, 0.0543], ["Ga", 0.3326, 0.4992, 0.054], ["Ga", 0.4999, 0.8329, 0.0542], ["Ga", 0.5003, 0.3333, 0.0545], ["Ga", 0.6674, 0.6671, 0.0547], ["Ga", 0.8338, 0.0006, 0.0542], ["Ga", 0.6665, 0.1661, 0.0545], ["Ga", 0.8341, 0.4997, 0.0541], ["Ga", 0.0003, 0.8337, 0.0546], ["Ga", 0.0006, 0.3343, 0.0534], ["N", 0.0, 0.5, 0.0676], ["N", 0.1667, 0.8333, 0.0676], ["N", 0.0, 0.0, 0.0676], ["N", 0.1667, 0.3333, 0.0676], ["N", 0.3333, 0.6667, 0.0676], ["N", 0.3333, 0.1667, 0.0676], ["N", 0.5, 0.5, 0.0676], ["N", 0.6667, 0.8333, 0.0676], ["N", 0.5, 0.0, 0.0676], ["N", 0.6667, 0.3333, 0.0676], ["N", 0.8333, 0.6667, 0.0676], ["N", 0.8333, 0.1667, 0.0676], ["Ga", 0.0, 0.5, 0.1085], ["Ga", 0.1667, 0.8333, 0.1085], ["Ga", 0.0, 0.0, 0.1085], ["Ga", 0.1667, 0.3333, 0.1085], ["Ga", 0.3333, 0.6667, 0.1085], ["Ga", 0.3333, 0.1667, 0.1085], ["Ga", 0.5, 0.5, 0.1085], ["Ga", 0.6667, 0.8333, 0.1085], ["Ga", 0.5, 0.0, 0.1085], ["Ga", 0.6667, 0.3333, 0.1085], ["Ga", 0.8333, 0.6667, 0.1085], ["Ga", 0.8333, 0.1667, 0.1085], ["N", 0.1667, 0.6667, 0.1219], ["N", 0.3333, 1.0, 0.1219], ["N", 0.1667, 0.1667, 0.1219], ["N", 0.3333, 0.5, 0.1219], ["N", 0.5, 0.8333, 0.1219], ["N", 0.5, 0.3333, 0.1219], ["N", 0.6667, 0.6667, 0.1219], ["N", 0.8333, 1.0, 0.1219], ["N", 0.6667, 0.1667, 0.1219], ["N", 0.8333, 0.5, 0.1219], ["N", 0.0, 0.8333, 0.1219], ["N", 1.0, 0.3333, 0.1219], ["Ga", 0.1667, 0.6667, 0.1628], ["Ga", 0.3333, 1.0, 0.1628], ["Ga", 0.1667, 0.1667, 0.1628], ["Ga", 0.3333, 0.5, 0.1628], ["Ga", 0.5, 0.8333, 0.1628], ["Ga", 0.5, 0.3333, 0.1628], ["Ga", 0.6667, 0.6667, 0.1628], ["Ga", 0.8333, 1.0, 0.1628], ["Ga", 0.6667, 0.1667, 0.1628], ["Ga", 0.8333, 0.5, 0.1628], ["Ga", 0.0, 0.8333, 0.1628], ["Ga", 1.0, 0.3333, 0.1628], ["N", 0.0, 0.5, 0.1762], ["N", 0.1667, 0.8333, 0.1762], ["N", 0.0, 0.0, 0.1762], ["N", 0.1667, 0.3333, 0.1762], ["N", 0.3333, 0.6667, 0.1762], ["N", 0.3333, 0.1667, 0.1762], ["N", 0.5, 0.5, 0.1762], ["N", 0.6667, 0.8333, 0.1762], ["N", 0.5, 0.0, 0.1762], ["N", 0.6667, 0.3333, 0.1762], ["N", 0.8333, 0.6667, 0.1762], ["N", 0.8333, 0.1667, 0.1762], ["Ga", 0.0, 0.5, 0.217], ["Ga", 0.1667, 0.8333, 0.217], ["Ga", 0.0, 0.0, 0.217], ["Ga", 0.1667, 0.3333, 0.217], ["Ga", 0.3333, 0.6667, 0.217], ["Ga", 0.3333, 0.1667, 0.217], ["Ga", 0.5, 0.5, 0.217], ["Ga", 0.6667, 0.8333, 0.217], ["Ga", 0.5, 0.0, 0.217], ["Ga", 0.6667, 0.3333, 0.217], ["Ga", 0.8333, 0.6667, 0.217], ["Ga", 0.8333, 0.1667, 0.217], ["N", 0.1667, 0.6667, 0.2304], ["N", 0.3333, 1.0, 0.2304], ["N", 0.1667, 0.1667, 0.2304], ["N", 0.3333, 0.5, 0.2304], ["N", 0.5, 0.8333, 0.2304], ["N", 0.5, 0.3333, 0.2304], ["N", 0.6667, 0.6667, 0.2304], ["N", 0.8333, 1.0, 0.2304], ["N", 0.6667, 0.1667, 0.2304], ["N", 0.8333, 0.5, 0.2304], ["N", 0.0, 0.8333, 0.2304], ["N", 1.0, 0.3333, 0.2304], ["H", 0.3333, 1.0, 0.2517], ["H", 0.1667, 0.1667, 0.2517], ["H", 0.3333, 0.5, 0.2517], ["H", 0.5, 0.8333, 0.2517], ["H", 0.6667, 0.6667, 0.2517], ["H", 0.6667, 0.1667, 0.2517], ["H", 0.8333, 0.5, 0.2517], ["H", 0.0, 0.8333, 0.2517], ["H", 1.0, 0.3333, 0.2517], ["O", 0.8411, 0.672, 0.9611], ["Mg", 0.2772, 0.7045, 0.8947], ["Al", 0.7576, 0.3184, 0.8979], ["O", 0.6846, 0.8246, 0.9612], ["Al", 0.1241, 0.8897, 0.8891], ["O", 0.3106, 0.0438, 0.8302], ["N", 0.2826, 0.5548, 0.7197], ["N", 0.4796, 0.8793, 0.8263], ["O", 0.3607, 0.0531, 0.6771], ["O", 0.8752, 0.5095, 0.6731], ["Mg", 0.524, 0.7189, 0.8457], ["O", 0.324, 0.8619, 0.7698], ["Al", 0.1811, 0.8841, 0.7599], ["O", 0.3472, 0.3647, 0.8061], ["O", 0.1272, 0.2758, 0.879], ["O", 0.6203, 0.1645, 0.9133], ["O", 0.1426, 0.8185, 0.6254], ["O", 0.6046, 0.7148, 0.7106], ["Al", 0.1794, 0.688, 0.6396], ["N", 0.6165, 0.3971, 0.8251], ["Al", 0.0707, 0.5787, 0.8374], ["O", 0.995, 0.7646, 0.7651], ["Mg", 0.5036, 0.0102, 0.7566], ["O", 0.6423, 0.9784, 0.7768], ["O", 0.6442, 0.3119, 0.7234], ["N", 0.8295, 0.0684, 0.8343], ["Al", 0.6598, 0.3249, 0.7947], ["Al", 0.5481, 0.4931, 0.8944], ["N", 0.4284, 0.4948, 0.8652], ["Mg", 0.9256, 0.18, 0.8886], ["Mg", 0.4899, 0.9929, 0.8953], ["Al", 0.3331, 0.7646, 0.7995], ["N", 0.9729, 0.9765, 0.6263], ["N", 0.6686, 0.6682, 0.9112], ["Mg", 0.2223, 0.0914, 0.705], ["O", 0.4836, 0.8064, 0.6745], ["O", 0.0235, 0.9141, 0.8609], ["Al", 0.2455, 0.4587, 0.8777], ["Mg", 0.5175, 0.2426, 0.6913], ["Al", 0.7401, 0.4221, 0.8524], ["O", 0.158, 0.1655, 0.6724], ["Mg", 0.0639, 0.4267, 0.9361], ["O", 0.6484, 0.8311, 0.6255], ["Al", 0.463, 0.5391, 0.7863], ["O", 0.1651, 0.3543, 0.9597], ["Al", 0.0246, 0.2039, 0.75], ["O", 0.6464, 0.2999, 0.9623], ["O", 0.7168, 0.2074, 0.807], ["Al", 0.4846, 0.4462, 0.8333], ["N", 0.7322, 0.3517, 0.6274], ["O", 0.7982, 0.127, 0.6246], ["O", 0.9004, 0.57, 0.8408], ["Al", 0.9545, 0.9024, 0.7773], ["Al", 0.0065, 0.6915, 0.9453], ["O", 0.4785, 0.3018, 0.6544], ["Mg", 0.1099, 0.5314, 0.7003], ["Mg", 0.2448, 0.2204, 0.898], ["O", 0.1536, 0.0006, 0.7823], ["Mg", 0.7309, 0.2044, 0.7159], ["Al", 0.6752, 0.8304, 0.896], ["Al", 0.4348, 0.6528, 0.6977], ["O", 0.4985, 0.0643, 0.6245], ["O", 0.5043, 0.2219, 0.7729], ["O", 0.1995, 0.5746, 0.8606], ["Al", 0.8717, 0.9239, 0.8435], ["Mg", 0.3129, 0.8793, 0.6961], ["O", 0.014, 0.5459, 0.9598], ["O", 0.5656, 0.9968, 0.7188], ["O", 0.3656, 0.6618, 0.9619], ["N", 0.5032, 0.8231, 0.9005], ["O", 0.0165, 0.0119, 0.9618], ["Al", 0.4947, 0.4681, 0.6533], ["O", 0.3447, 0.7132, 0.6242], ["Mg", 0.2721, 0.3601, 0.7036], ["Al", 0.1381, 0.1396, 0.6369], ["Mg", 0.1832, 0.4315, 0.6481], ["Mg", 0.3446, 0.4927, 0.9424], ["Al", 0.657, 0.0151, 0.8137], ["Al", 0.5229, 0.3411, 0.7431], ["Al", 0.1681, 0.0139, 0.9488], ["Al", 0.8918, 0.5959, 0.7503], ["O", 0.5316, 0.5125, 0.9628], ["N", 0.3333, 0.6032, 0.7875], ["O", 0.5774, 0.6175, 0.8149], ["Al", 0.8086, 0.9773, 0.6391], ["O", 0.322, 0.1547, 0.9629], ["O", 0.7905, 0.4861, 0.7777], ["N", 0.6919, 0.4425, 0.888], ["N", 0.3808, 0.5277, 0.6683], ["O", 0.4934, 0.5511, 0.6214], ["O", 0.9491, 0.0632, 0.7736], ["O", 0.0183, 0.4039, 0.8229], ["Al", 0.6316, 0.9671, 0.6869], ["O", 0.1585, 0.2919, 0.6218], ["O", 0.3922, 0.278, 0.7161], ["O", 0.7867, 0.2905, 0.8609], ["O", 0.52, 0.9947, 0.9613], ["N", 0.7953, 0.9704, 0.6769], ["O", 0.8554, 0.6649, 0.623], ["N", 0.1839, 0.7519, 0.8213], ["Al", 0.3949, 0.1226, 0.6438], ["Al", 0.3333, 0.9045, 0.8409], ["O", 0.9069, 0.3234, 0.9108], ["Al", 0.9898, 0.822, 0.6388], ["O", 0.6683, 0.5741, 0.6644], ["O", 0.1779, 0.7031, 0.6765], ["O", 0.0341, 0.35, 0.6792], ["Al", 0.2451, 0.529, 0.7552], ["Mg", 0.3333, 0.1652, 0.7993], ["O", 0.6727, 0.1482, 0.6743], ["Al", 0.6706, 0.1706, 0.6377], ["Mg", 0.4897, 0.3183, 0.9479], ["Mg", 0.8527, 0.0104, 0.9461], ["N", 0.0292, 0.7253, 0.9081], ["O", 0.8982, 0.8369, 0.8121], ["O", 0.1147, 0.1875, 0.7226], ["Al", 0.7782, 0.9901, 0.7572], ["O", 0.2404, 0.5224, 0.9116], ["Mg", 0.7769, 0.6155, 0.8114], ["O", 0.8535, 0.143, 0.7338], ["Mg", 0.7639, 0.7665, 0.6842], ["O", 0.4108, 0.3672, 0.9164], ["O", 0.8218, 0.9956, 0.9063], ["O", 0.1454, 0.8496, 0.9618], ["Mg", 0.5061, 0.8244, 0.9441], ["O", 0.0016, 0.5845, 0.7248], ["O", 0.2944, 0.8957, 0.8783], ["O", 0.1122, 0.3648, 0.7663], ["N", 0.0704, 0.5117, 0.6263], ["Mg", 0.9181, 0.385, 0.6521], ["Al", 0.684, 0.6675, 0.9487], ["O", 0.8094, 0.1518, 0.9615], ["O", 0.2183, 0.9321, 0.725], ["O", 0.8083, 0.6434, 0.7222], ["Al", 0.4784, 0.6974, 0.6417], ["Al", 0.9381, 0.6492, 0.6965], ["Mg", 0.8359, 0.6539, 0.8932], ["Al", 0.7696, 0.5159, 0.6461], ["Mg", 0.1806, 0.405, 0.8062], ["Al", 0.6594, 0.1566, 0.9493], ["O", 0.7817, 0.8294, 0.756], ["O", 0.27, 0.1147, 0.6209], ["O", 0.9571, 0.7911, 0.6752], ["O", 0.7165, 0.8035, 0.8606], ["Al", 0.8609, 0.2494, 0.8311], ["N", 0.5445, 0.5091, 0.7564], ["Mg", 0.105, 0.8925, 0.8232], ["Al", 0.6721, 0.6653, 0.7384], ["Mg", 0.9811, 0.1494, 0.6907], ["O", 0.1863, 0.0366, 0.9122]]}, "structure_after_r2scan": {"lattice_angstrom": [[9.567, 5.524, 0.0], [-9.567, 5.524, 0.0], [0.0, 0.0, 47.863]], "sites_fractional": [["Ga", 0.0072, 0.4994, 0.5901], ["Ga", 0.1623, 0.8322, 0.5855], ["Ga", 0.993, 0.9941, 0.5859], ["Ga", 0.1616, 0.3289, 0.585], ["Ga", 0.3288, 0.6687, 0.5856], ["Ga", 0.3256, 0.1635, 0.584], ["Ga", 0.4965, 0.5028, 0.5853], ["Ga", 0.6606, 0.8284, 0.586], ["Ga", 0.4959, 0.0041, 0.5861], ["Ga", 0.6782, 0.3384, 0.589], ["Ga", 0.8333, 0.6626, 0.5845], ["Ga", 0.8297, 0.1626, 0.5851], ["N", 0.1653, 0.669, 0.5723], ["N", 0.3294, 0.9976, 0.5724], ["N", 0.1596, 0.1615, 0.5713], ["N", 0.3275, 0.5002, 0.5725], ["N", 0.4985, 0.8368, 0.5732], ["N", 0.5011, 0.3334, 0.5751], ["N", 0.667, 0.6664, 0.5723], ["N", 0.8276, 0.9951, 0.5727], ["N", 0.6646, 0.1667, 0.5729], ["N", 0.84, 0.5002, 0.5728], ["N", 0.9978, 0.8322, 0.5722], ["N", 0.995, 0.3292, 0.573], ["Ga", 0.1656, 0.6663, 0.5321], ["Ga", 0.3327, 0.9988, 0.5316], ["Ga", 0.1652, 0.166, 0.5313], ["Ga", 0.3322, 0.5001, 0.5318], ["Ga", 0.4999, 0.8341, 0.5321], ["Ga", 0.5015, 0.3338, 0.5329], ["Ga", 0.6673, 0.6671, 0.5317], ["Ga", 0.8328, 0.9995, 0.5319], ["Ga", 0.6665, 0.1672, 0.5322], ["Ga", 0.835, 0.4995, 0.5325], ["Ga", 0.0, 0.8334, 0.5316], ["Ga", 0.9992, 0.3337, 0.5323], ["N", 0.0, 0.5, 0.5186], ["N", 0.1667, 0.8333, 0.5186], ["N", 0.0, 0.0, 0.5186], ["N", 0.1667, 0.3333, 0.5186], ["N", 0.3333, 0.6667, 0.5186], ["N", 0.3333, 0.1667, 0.5186], ["N", 0.5, 0.5, 0.5186], ["N", 0.6667, 0.8333, 0.5186], ["N", 0.5, 0.0, 0.5186], ["N", 0.6667, 0.3333, 0.5186], ["N", 0.8333, 0.6667, 0.5186], ["N", 0.8333, 0.1667, 0.5186], ["Ga", 0.0, 0.5, 0.4777], ["Ga", 0.1667, 0.8333, 0.4777], ["Ga", 0.0, 0.0, 0.4777], ["Ga", 0.1667, 0.3333, 0.4777], ["Ga", 0.3333, 0.6667, 0.4777], ["Ga", 0.3333, 0.1667, 0.4777], ["Ga", 0.5, 0.5, 0.4777], ["Ga", 0.6667, 0.8333, 0.4777], ["Ga", 0.5, 0.0, 0.4777], ["Ga", 0.6667, 0.3333, 0.4777], ["Ga", 0.8333, 0.6667, 0.4777], ["Ga", 0.8333, 0.1667, 0.4777], ["N", 0.1667, 0.6667, 0.4643], ["N", 0.3333, 1.0, 0.4643], ["N", 0.1667, 0.1667, 0.4643], ["N", 0.3333, 0.5, 0.4643], ["N", 0.5, 0.8333, 0.4643], ["N", 0.5, 0.3333, 0.4643], ["N", 0.6667, 0.6667, 0.4643], ["N", 0.8333, 1.0, 0.4643], ["N", 0.6667, 0.1667, 0.4643], ["N", 0.8333, 0.5, 0.4643], ["N", 0.0, 0.8333, 0.4643], ["N", 1.0, 0.3333, 0.4643], ["Ga", 0.1667, 0.6667, 0.4234], ["Ga", 0.3333, 1.0, 0.4234], ["Ga", 0.1667, 0.1667, 0.4234], ["Ga", 0.3333, 0.5, 0.4234], ["Ga", 0.5, 0.8333, 0.4234], ["Ga", 0.5, 0.3333, 0.4234], ["Ga", 0.6667, 0.6667, 0.4234], ["Ga", 0.8333, 1.0, 0.4234], ["Ga", 0.6667, 0.1667, 0.4234], ["Ga", 0.8333, 0.5, 0.4234], ["Ga", 0.0, 0.8333, 0.4234], ["Ga", 1.0, 0.3333, 0.4234], ["N", 0.0, 0.5, 0.41], ["N", 0.1667, 0.8333, 0.41], ["N", 0.0, 0.0, 0.41], ["N", 0.1667, 0.3333, 0.41], ["N", 0.3333, 0.6667, 0.41], ["N", 0.3333, 0.1667, 0.41], ["N", 0.5, 0.5, 0.41], ["N", 0.6667, 0.8333, 0.41], ["N", 0.5, 0.0, 0.41], ["N", 0.6667, 0.3333, 0.41], ["N", 0.8333, 0.6667, 0.41], ["N", 0.8333, 0.1667, 0.41], ["Ga", 0.0, 0.5, 0.3692], ["Ga", 0.1667, 0.8333, 0.3692], ["Ga", 0.0, 0.0, 0.3692], ["Ga", 0.1667, 0.3333, 0.3692], ["Ga", 0.3333, 0.6667, 0.3692], ["Ga", 0.3333, 0.1667, 0.3692], ["Ga", 0.5, 0.5, 0.3692], ["Ga", 0.6667, 0.8333, 0.3692], ["Ga", 0.5, 0.0, 0.3692], ["Ga", 0.6667, 0.3333, 0.3692], ["Ga", 0.8333, 0.6667, 0.3692], ["Ga", 0.8333, 0.1667, 0.3692], ["N", 0.1667, 0.6667, 0.3558], ["N", 0.3333, 1.0, 0.3558], ["N", 0.1667, 0.1667, 0.3558], ["N", 0.3333, 0.5, 0.3558], ["N", 0.5, 0.8333, 0.3558], ["N", 0.5, 0.3333, 0.3558], ["N", 0.6667, 0.6667, 0.3558], ["N", 0.8333, 1.0, 0.3558], ["N", 0.6667, 0.1667, 0.3558], ["N", 0.8333, 0.5, 0.3558], ["N", 0.0, 0.8333, 0.3558], ["N", 1.0, 0.3333, 0.3558], ["H", 0.3333, 1.0, 0.3345], ["H", 0.1667, 0.1667, 0.3345], ["H", 0.3333, 0.5, 0.3345], ["H", 0.5, 0.8333, 0.3345], ["H", 0.6667, 0.6667, 0.3345], ["H", 0.6667, 0.1667, 0.3345], ["H", 0.8333, 0.5, 0.3345], ["H", 0.0, 0.8333, 0.3345], ["H", 1.0, 0.3333, 0.3345], ["Ga", 0.0041, 0.5063, 0.998], ["Ga", 0.1697, 0.8356, 0.0005], ["Ga", 0.0043, 0.0022, 0.0006], ["Ga", 0.1662, 0.3346, 0.9976], ["Ga", 0.3377, 0.6647, 0.999], ["Ga", 0.333, 0.1662, 0.0015], ["Ga", 0.5035, 0.5029, 0.0018], ["Ga", 0.6698, 0.8344, 0.0009], ["Ga", 0.5015, 0.9979, 0.0002], ["Ga", 0.6685, 0.3322, 0.0007], ["Ga", 0.8379, 0.6683, 0.001], ["Ga", 0.8337, 0.1686, 0.0003], ["N", 0.1717, 0.6695, 0.0127], ["N", 0.3362, 0.0, 0.0136], ["N", 0.1678, 0.1702, 0.0137], ["N", 0.3343, 0.4976, 0.0136], ["N", 0.5034, 0.8333, 0.0137], ["N", 0.5017, 0.3337, 0.0135], ["N", 0.6717, 0.6692, 0.0141], ["N", 0.8368, 0.0022, 0.0131], ["N", 0.6668, 0.1656, 0.0142], ["N", 0.8353, 0.5002, 0.013], ["N", 0.0025, 0.8348, 0.0141], ["N", 0.0003, 0.3374, 0.0122], ["Ga", 0.1675, 0.6668, 0.0536], ["Ga", 0.3339, 0.9997, 0.0543], ["Ga", 0.1667, 0.1681, 0.0541], ["Ga", 0.3326, 0.4993, 0.054], ["Ga", 0.5, 0.833, 0.0541], ["Ga", 0.5003, 0.3333, 0.0543], ["Ga", 0.6675, 0.6672, 0.0546], ["Ga", 0.8339, 0.0005, 0.0541], ["Ga", 0.6666, 0.1662, 0.0544], ["Ga", 0.8341, 0.4998, 0.054], ["Ga", 0.0004, 0.8337, 0.0545], ["Ga", 0.0006, 0.3345, 0.0533], ["N", 0.0, 0.5, 0.0676], ["N", 0.1667, 0.8333, 0.0676], ["N", 0.0, 0.0, 0.0676], ["N", 0.1667, 0.3333, 0.0676], ["N", 0.3333, 0.6667, 0.0676], ["N", 0.3333, 0.1667, 0.0676], ["N", 0.5, 0.5, 0.0676], ["N", 0.6667, 0.8333, 0.0676], ["N", 0.5, 0.0, 0.0676], ["N", 0.6667, 0.3333, 0.0676], ["N", 0.8333, 0.6667, 0.0676], ["N", 0.8333, 0.1667, 0.0676], ["Ga", 0.0, 0.5, 0.1085], ["Ga", 0.1667, 0.8333, 0.1085], ["Ga", 0.0, 0.0, 0.1085], ["Ga", 0.1667, 0.3333, 0.1085], ["Ga", 0.3333, 0.6667, 0.1085], ["Ga", 0.3333, 0.1667, 0.1085], ["Ga", 0.5, 0.5, 0.1085], ["Ga", 0.6667, 0.8333, 0.1085], ["Ga", 0.5, 0.0, 0.1085], ["Ga", 0.6667, 0.3333, 0.1085], ["Ga", 0.8333, 0.6667, 0.1085], ["Ga", 0.8333, 0.1667, 0.1085], ["N", 0.1667, 0.6667, 0.1219], ["N", 0.3333, 1.0, 0.1219], ["N", 0.1667, 0.1667, 0.1219], ["N", 0.3333, 0.5, 0.1219], ["N", 0.5, 0.8333, 0.1219], ["N", 0.5, 0.3333, 0.1219], ["N", 0.6667, 0.6667, 0.1219], ["N", 0.8333, 1.0, 0.1219], ["N", 0.6667, 0.1667, 0.1219], ["N", 0.8333, 0.5, 0.1219], ["N", 0.0, 0.8333, 0.1219], ["N", 1.0, 0.3333, 0.1219], ["Ga", 0.1667, 0.6667, 0.1628], ["Ga", 0.3333, 1.0, 0.1628], ["Ga", 0.1667, 0.1667, 0.1628], ["Ga", 0.3333, 0.5, 0.1628], ["Ga", 0.5, 0.8333, 0.1628], ["Ga", 0.5, 0.3333, 0.1628], ["Ga", 0.6667, 0.6667, 0.1628], ["Ga", 0.8333, 1.0, 0.1628], ["Ga", 0.6667, 0.1667, 0.1628], ["Ga", 0.8333, 0.5, 0.1628], ["Ga", 0.0, 0.8333, 0.1628], ["Ga", 1.0, 0.3333, 0.1628], ["N", 0.0, 0.5, 0.1762], ["N", 0.1667, 0.8333, 0.1762], ["N", 0.0, 0.0, 0.1762], ["N", 0.1667, 0.3333, 0.1762], ["N", 0.3333, 0.6667, 0.1762], ["N", 0.3333, 0.1667, 0.1762], ["N", 0.5, 0.5, 0.1762], ["N", 0.6667, 0.8333, 0.1762], ["N", 0.5, 0.0, 0.1762], ["N", 0.6667, 0.3333, 0.1762], ["N", 0.8333, 0.6667, 0.1762], ["N", 0.8333, 0.1667, 0.1762], ["Ga", 0.0, 0.5, 0.217], ["Ga", 0.1667, 0.8333, 0.217], ["Ga", 0.0, 0.0, 0.217], ["Ga", 0.1667, 0.3333, 0.217], ["Ga", 0.3333, 0.6667, 0.217], ["Ga", 0.3333, 0.1667, 0.217], ["Ga", 0.5, 0.5, 0.217], ["Ga", 0.6667, 0.8333, 0.217], ["Ga", 0.5, 0.0, 0.217], ["Ga", 0.6667, 0.3333, 0.217], ["Ga", 0.8333, 0.6667, 0.217], ["Ga", 0.8333, 0.1667, 0.217], ["N", 0.1667, 0.6667, 0.2304], ["N", 0.3333, 1.0, 0.2304], ["N", 0.1667, 0.1667, 0.2304], ["N", 0.3333, 0.5, 0.2304], ["N", 0.5, 0.8333, 0.2304], ["N", 0.5, 0.3333, 0.2304], ["N", 0.6667, 0.6667, 0.2304], ["N", 0.8333, 1.0, 0.2304], ["N", 0.6667, 0.1667, 0.2304], ["N", 0.8333, 0.5, 0.2304], ["N", 0.0, 0.8333, 0.2304], ["N", 1.0, 0.3333, 0.2304], ["H", 0.3333, 1.0, 0.2517], ["H", 0.1667, 0.1667, 0.2517], ["H", 0.3333, 0.5, 0.2517], ["H", 0.5, 0.8333, 0.2517], ["H", 0.6667, 0.6667, 0.2517], ["H", 0.6667, 0.1667, 0.2517], ["H", 0.8333, 0.5, 0.2517], ["H", 0.0, 0.8333, 0.2517], ["H", 1.0, 0.3333, 0.2517], ["O", 0.8421, 0.6727, 0.9614], ["Mg", 0.2798, 0.706, 0.8946], ["Al", 0.7564, 0.3171, 0.8981], ["O", 0.6864, 0.8246, 0.9614], ["Al", 0.1238, 0.8905, 0.8891], ["O", 0.3096, 0.0456, 0.8308], ["N", 0.2818, 0.5564, 0.7203], ["N", 0.4783, 0.8804, 0.8271], ["O", 0.3598, 0.0533, 0.6775], ["O", 0.8709, 0.5064, 0.6734], ["Mg", 0.5225, 0.7195, 0.8458], ["O", 0.3214, 0.8603, 0.7702], ["Al", 0.1795, 0.8843, 0.7605], ["O", 0.3446, 0.3645, 0.8067], ["O", 0.127, 0.2759, 0.8795], ["O", 0.619, 0.1622, 0.9134], ["O", 0.1401, 0.8161, 0.6256], ["O", 0.6025, 0.7153, 0.7112], ["Al", 0.1815, 0.6887, 0.64], ["N", 0.615, 0.3972, 0.8259], ["Al", 0.07, 0.5803, 0.838], ["O", 0.9935, 0.7645, 0.7652], ["Mg", 0.5016, 0.0076, 0.7571], ["O", 0.6413, 0.978, 0.7775], ["O", 0.6427, 0.3116, 0.724], ["N", 0.8294, 0.0702, 0.8351], ["Al", 0.6578, 0.3251, 0.7953], ["Al", 0.5478, 0.4931, 0.8946], ["N", 0.4273, 0.4941, 0.8658], ["Mg", 0.9238, 0.1784, 0.8881], ["Mg", 0.494, 0.992, 0.8939], ["Al", 0.3314, 0.7649, 0.8002], ["N", 0.9712, 0.9738, 0.6266], ["N", 0.669, 0.6676, 0.9113], ["Mg", 0.221, 0.0931, 0.7059], ["O", 0.4855, 0.806, 0.6744], ["O", 0.0236, 0.9169, 0.8611], ["Al", 0.2452, 0.4589, 0.8781], ["Mg", 0.5159, 0.2426, 0.692], ["Al", 0.7388, 0.4223, 0.853], ["O", 0.1549, 0.162, 0.6728], ["Mg", 0.064, 0.4273, 0.9359], ["O", 0.6481, 0.8292, 0.6257], ["Al", 0.4596, 0.5387, 0.7868], ["O", 0.1655, 0.3565, 0.9601], ["Al", 0.0224, 0.2048, 0.7506], ["O", 0.6461, 0.2982, 0.9625], ["O", 0.7148, 0.2074, 0.8076], ["Al", 0.483, 0.4464, 0.8337], ["N", 0.7327, 0.3509, 0.6274], ["O", 0.796, 0.1239, 0.6246], ["O", 0.8996, 0.5713, 0.8422], ["Al", 0.9532, 0.9021, 0.7777], ["Al", 0.0068, 0.6923, 0.9452], ["O", 0.4792, 0.302, 0.6547], ["Mg", 0.1096, 0.5327, 0.7007], ["Mg", 0.2484, 0.2207, 0.8969], ["O", 0.1521, 0.0004, 0.7828], ["Mg", 0.728, 0.203, 0.7166], ["Al", 0.6754, 0.8288, 0.8959], ["Al", 0.4333, 0.6536, 0.6981], ["O", 0.4983, 0.065, 0.6246], ["O", 0.5022, 0.223, 0.7735], ["O", 0.1989, 0.5743, 0.8609], ["Al", 0.8711, 0.9249, 0.8437], ["Mg", 0.3106, 0.8801, 0.6967], ["O", 0.0147, 0.547, 0.9599], ["O", 0.5616, 0.9951, 0.7189], ["O", 0.3695, 0.6623, 0.9623], ["N", 0.5038, 0.8214, 0.9007], ["O", 0.0176, 0.0126, 0.9618], ["Al", 0.4925, 0.4671, 0.6539], ["O", 0.3463, 0.7151, 0.6242], ["Mg", 0.2724, 0.3632, 0.705], ["Al", 0.1363, 0.1371, 0.6374], ["Mg", 0.1831, 0.4298, 0.6487], ["Mg", 0.345, 0.4928, 0.9423], ["Al", 0.6561, 0.0154, 0.8145], ["Al", 0.5217, 0.3416, 0.7437], ["Al", 0.1689, 0.0145, 0.9485], ["Al", 0.8891, 0.5948, 0.7509], ["O", 0.5339, 0.5124, 0.9631], ["N", 0.331, 0.6035, 0.7882], ["O", 0.5743, 0.6171, 0.8154], ["Al", 0.8074, 0.9755, 0.6397], ["O", 0.3227, 0.1549, 0.9629], ["O", 0.79, 0.4852, 0.7784], ["N", 0.69, 0.4404, 0.8889], ["N", 0.3799, 0.5279, 0.6687], ["O", 0.4906, 0.5482, 0.6217], ["O", 0.9488, 0.0633, 0.7738], ["O", 0.0163, 0.4053, 0.8234], ["Al", 0.6306, 0.9663, 0.6874], ["O", 0.156, 0.2891, 0.6223], ["O", 0.3916, 0.279, 0.7165], ["O", 0.785, 0.2901, 0.8612], ["O", 0.5209, 0.9943, 0.9616], ["N", 0.7951, 0.971, 0.6775], ["O", 0.8534, 0.6623, 0.6233], ["N", 0.1826, 0.7531, 0.8219], ["Al", 0.3947, 0.1226, 0.6442], ["Al", 0.3318, 0.9058, 0.8412], ["O", 0.9049, 0.3208, 0.9113], ["Al", 0.9871, 0.8186, 0.6395], ["O", 0.6663, 0.5734, 0.6648], ["O", 0.1824, 0.7037, 0.6765], ["O", 0.0345, 0.3508, 0.6795], ["Al", 0.2425, 0.5314, 0.7558], ["Mg", 0.3317, 0.1664, 0.7999], ["O", 0.6715, 0.1473, 0.6746], ["Al", 0.6704, 0.1697, 0.6381], ["Mg", 0.4907, 0.3183, 0.9476], ["Mg", 0.8537, 0.0102, 0.9458], ["N", 0.0285, 0.7272, 0.9083], ["O", 0.8967, 0.8374, 0.8125], ["O", 0.1137, 0.1897, 0.7232], ["Al", 0.7774, 0.9895, 0.758], ["O", 0.2399, 0.523, 0.9119], ["Mg", 0.7736, 0.6153, 0.8122], ["O", 0.8506, 0.1424, 0.7346], ["Mg", 0.7617, 0.7665, 0.685], ["O", 0.41, 0.3674, 0.9167], ["O", 0.8214, 0.9942, 0.9063], ["O", 0.1455, 0.8504, 0.9619], ["Mg", 0.5076, 0.8247, 0.9439], ["O", 0.9972, 0.5828, 0.7249], ["O", 0.2945, 0.8967, 0.8785], ["O", 0.1099, 0.3663, 0.7666], ["N", 0.0724, 0.5119, 0.6267], ["Mg", 0.9188, 0.3858, 0.6525], ["Al", 0.6853, 0.6675, 0.9486], ["O", 0.8084, 0.1496, 0.9617], ["O", 0.2177, 0.9345, 0.7257], ["O", 0.8023, 0.64, 0.7229], ["Al", 0.4777, 0.6966, 0.6422], ["Al", 0.9282, 0.6432, 0.6972], ["Mg", 0.836, 0.6527, 0.893], ["Al", 0.7658, 0.5132, 0.6464], ["Mg", 0.1781, 0.4056, 0.8067], ["Al", 0.6595, 0.1555, 0.9491], ["O", 0.7796, 0.8284, 0.7567], ["O", 0.2697, 0.1145, 0.6213], ["O", 0.953, 0.7867, 0.6757], ["O", 0.7161, 0.8024, 0.8606], ["Al", 0.8595, 0.2501, 0.8314], ["N", 0.5406, 0.5082, 0.757], ["Mg", 0.1039, 0.8931, 0.8236], ["Al", 0.668, 0.6648, 0.7392], ["Mg", 0.9805, 0.1499, 0.6912], ["O", 0.188, 0.038, 0.912]]}, "definitions": "The barrier for holes is the channel's valence edge less the insulator's, and that for electrons is the insulator's conduction edge less the channel's. By our own rule, the glass's valence edge passes over one filled level for every 20 anions, which in oxides usually puts it 0.2 to 0.7 eV under the highest, and with nitrogen can put it further. Its conduction edge passes over up to as many empty levels that are spread over fewer than ten atoms.", "run_times": ["r²SCAN and HSE06 on the channel's crystal (4 atoms): 11 s on 16 vCPUs (Intel Xeon).", "melt, quench and vibrations of the glass with PET-MAD, 6 runs (131 atoms): 2,327 to 3,266 s each on 4 vCPUs (AMD EPYC).", "r²SCAN relaxation of the glass in the DFT code, 6 runs (131 atoms): 96 to 586 s each on 16 vCPUs (AMD EPYC, Intel Xeon).", "levels of the glass in the DFT code, once with HSE06 and twice with dielectric-dependent PBE0, 6 runs (131 atoms): 287 to 531 s each on 16 vCPUs (AMD EPYC, Intel Xeon).", "melt and quench of the insulator on the channel with PET-MAD, 10 runs (318 atoms): 1,454 to 3,241 s each on 16 vCPUs (AMD EPYC, Intel Xeon).", "r²SCAN relaxation of the stack in the DFT code, 10 runs (408 atoms): 329 to 1,126 s each on 16 vCPUs (AMD EPYC, Intel Xeon)."]}